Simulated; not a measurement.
{"guest": "O", "face": "Mo₃Si(110)", "about": "O in place of Mo, from the face inwards. That bears on whether it gathers at the face of a growing film of Mo3Si, or is buried in it. The face was cut from the crystal with a = 4.89 Å, with Si outermost.", "method": "Plane-wave PAW DFT in VASP 6.6.1, with its usual datasets at 450 eV. rev-vdW-DF2 made the structures, from the proposals of the learned potential PET-MAD. RPBE, BEEF-vdW and r²SCAN+rVV10 are single points on those, with all lengths scaled to each one's own lattice. The face is an ideal one, in a small cell with no other defect, and energies are electronic unless they say otherwise. The slab is Mo36Si16, 10.1 Å thick with its lowest 16 atoms held, in a cell of 0.68 nm² by 23.9 Å. Its k-mesh is 3×3 for structures and 4×4 shifted for energies, which are extrapolated from a Gaussian smearing of 0.2 eV, and have a dipole correction. The slab's runs have no spin, and each state was tested for a magnet from one start in rev-vdW-DF2. Against rev-vdW-DF2's, lengths are +0.8% in RPBE, +0.4% in BEEF-vdW, -0.2% in r²SCAN+rVV10. The guest is counted from H2O less H2, in the gas, and the atom that it replaces from solid Mo, which needn't be in equilibrium with this compound.", "search": "One Mo atom was replaced in each of 4 of its planes. At each site, PET-MAD relaxed 32 starts up to 1.5 Å off the site, and DFT the lowest one or two that stayed within 2.4 Å of it and left the other atoms on theirs. Any structure in which whole planes of the film had slid was set aside, even if lower, since these values are for the unfaulted film. The guest may be lower between the atoms, on top of the face, or where a neighbour has filled the site, none of which is sought here, and nor is any barrier.", "known_errors": ["Our check against measurements, mostly quoted ones, had only lone atoms in pure metals, with no halogen and only two on a lattice site. It added the interstitials' zero-point energies. For the deepest H's energy against the enthalpy of solution in the bulk, in 14 cases (H), rev-vdW-DF2 was off by a mean 0.11 eV (24% of their mean size), and by 21% in the changes between them, which met our mark. The first figure is 42% in RPBE, 52% in BEEF-vdW and 23% in r²SCAN+rVV10. For the face's state against the deepest, beside the enthalpy of segregation, in 15 cases (C, S, Si and H), rev-vdW-DF2 was off by a mean 0.29 eV (23% of their mean size), and by 56% in the changes between them, which missed our mark. The first figure is 25% in RPBE, 25% in BEEF-vdW and 30% in r²SCAN+rVV10. Those on a lattice site were off by 0.70 eV (50%) and 0.75 eV (79%), against measurements that we had marked beforehand as weak.", "In random samples, the differences between a case's states and tops moved by a mean 0.01 eV (1% of their mean size) and at most 0.10 eV, in 174 cases, with two more k-points each way in rev-vdW-DF2. Lone atoms' formation energies then moved by a mean 0.01 eV (1% of their mean size) and at most 0.14 eV, in 171 cases. The Bader charges' grid wasn't tested.", "Our DFT code, a second code with its own datasets, differed on the energies between states and tops by a mean 0.02 eV (1% of their mean size) and at most 0.14 eV, in 122 cases, and in r²SCAN+rVV10 by a mean 0.02 eV (1% of their mean size) and at most 0.15 eV, in 122 cases. It didn't repeat the formation energies.", "On lattice sites, a larger slab moved those differences in rev-vdW-DF2 by a mean 0.11 eV (13% of their mean size) and at most 0.53 eV, in 18 cases, and the formation energies by a mean 0.09 eV (5% of their mean size) and at most 0.59 eV, in 20 cases.", "Between the atoms, a larger slab moved those differences in rev-vdW-DF2 by a mean 0.08 eV (4% of their mean size) and at most 0.37 eV, in 9 cases, and the formation energies by a mean 0.05 eV (4% of their mean size) and at most 0.20 eV, in 9 cases.", "With three times the starts, on the same potential, 1 of 119 states and 1 of 15 tops were new or over 0.05 eV lower."], "sites": [{"site_under_the_outermost_atoms_Å": 0.6, "the_guest_lies": "beside or over the vacancy, rather than in it", "formation_energy_eV": {"rev-vdW-DF2": 1.79, "RPBE": 2.29, "BEEF-vdW": 2.03, "r²SCAN+rVV10": 2.15, "range": "0.50 eV, 24% of their mean size", "signs": "agree"}, "energy_over_that_at_4.1_Å_eV": {"rev-vdW-DF2": -0.92, "RPBE": -0.9, "BEEF-vdW": -0.97, "r²SCAN+rVV10": -0.79, "range": "0.18 eV, 20% of their mean size", "signs": "agree"}, "in_rev-vdW-DF2": {"move_off_the_site_Å": 1.53, "height_over_the_clean_face's_outermost_atoms_Å": -0.11, "nearest_neighbours_Å": {"Si": [1.72], "Mo": [2.06, 2.17]}, "bader_charge_e": -1.33, "largest_move_of_a_film_atom_Å": 0.42, "it_and_its_neighbours_Å": "O 0.00 0.00 -0.11; Si -0.78 1.51 0.15; Mo -1.53 -1.27 -0.62; Mo 0.05 0.58 -2.20"}}, {"site_under_the_outermost_atoms_Å": 1.5, "the_guest_lies": "beside or over the vacancy, rather than in it", "formation_energy_eV": {"rev-vdW-DF2": 1.76, "RPBE": 2.18, "BEEF-vdW": 1.93, "r²SCAN+rVV10": 1.97, "range": "0.42 eV, 21% of their mean size", "signs": "agree"}, "energy_over_that_at_4.1_Å_eV": {"rev-vdW-DF2": -0.95, "RPBE": -1.02, "BEEF-vdW": -1.07, "r²SCAN+rVV10": -0.97, "range": "0.12 eV, 12% of their mean size", "signs": "agree"}, "in_rev-vdW-DF2": {"move_off_the_site_Å": 1.84, "height_over_the_clean_face's_outermost_atoms_Å": -0.06, "nearest_neighbours_Å": {"Si": [1.74], "Mo": [2.02]}, "bader_charge_e": -1.33, "largest_move_of_a_film_atom_Å": 0.37, "it_and_its_neighbours_Å": "O 0.00 0.00 -0.06; Si 1.49 -0.89 -0.09; Mo -0.61 -1.11 -1.63"}}, {"site_under_the_outermost_atoms_Å": 2.4, "the_guest_lies": "beside or over the vacancy, rather than in it", "formation_energy_eV": {"rev-vdW-DF2": 2.43, "RPBE": 2.98, "BEEF-vdW": 2.78, "r²SCAN+rVV10": 2.73, "range": "0.55 eV, 20% of their mean size", "signs": "agree"}, "energy_over_that_at_4.1_Å_eV": {"rev-vdW-DF2": -0.27, "RPBE": -0.21, "BEEF-vdW": -0.22, "r²SCAN+rVV10": -0.22, "range": "0.06 eV, 26% of their mean size", "signs": "agree"}, "in_rev-vdW-DF2": {"move_off_the_site_Å": 0.99, "height_over_the_clean_face's_outermost_atoms_Å": -1.74, "nearest_neighbours_Å": {"Si": [1.84], "Mo": [2.03, 2.14, 2.18]}, "bader_charge_e": -1.28, "largest_move_of_a_film_atom_Å": 0.47, "it_and_its_neighbours_Å": "O 0.00 0.00 -1.74; Si -0.49 1.23 -0.47; Mo 1.70 -0.31 -0.69; Mo 0.00 -2.04 -2.39; Mo -1.43 -1.16 -0.58"}}, {"site_under_the_outermost_atoms_Å": 4.1, "the_guest_lies": "beside or over the vacancy, rather than in it", "formation_energy_eV": {"rev-vdW-DF2": 2.7, "RPBE": 3.19, "BEEF-vdW": 3.0, "r²SCAN+rVV10": 2.95, "range": "0.49 eV, 17% of their mean size", "signs": "agree"}, "in_rev-vdW-DF2": {"move_off_the_site_Å": 1.33, "height_over_the_clean_face's_outermost_atoms_Å": -4.06, "nearest_neighbours_Å": {"Si": [1.77], "Mo": [2.14, 2.14]}, "bader_charge_e": -1.36, "largest_move_of_a_film_atom_Å": 0.26, "it_and_its_neighbours_Å": "O 0.00 0.00 -4.06; Si -0.78 -1.28 -3.12; Mo 1.46 0.40 -2.54; Mo 1.53 -1.17 -5.01"}}], "doubts": ["Some of these results are doubtful; see the notes after them."], "notes_on_the_results": {"doubts": ["The state at 0.6 Å isn't the lowest that was found. A structure with the guest over 2.4 Å from the site lies 0.88 eV lower, in rev-vdW-DF2 on the structures' mesh, and such structures weren't sought for themselves.", "The state at 1.5 Å isn't the lowest that was found. A structure with the guest over 2.4 Å from the site lies 0.28 eV lower, in rev-vdW-DF2 on the structures' mesh, and such structures weren't sought for themselves."]}, "run_times": ["rev-vdW-DF2 single points on a crystal at several volumes in VASP, 2 runs (1 to 8 atoms): 353 to 710 s each on 16 vCPUs (AMD EPYC).", "RPBE single points on a crystal at several volumes in VASP, 2 runs (1 to 8 atoms): 25 to 120 s each on 16 vCPUs (AMD EPYC).", "BEEF-vdW single points on a crystal at several volumes in VASP, 2 runs (1 to 8 atoms): 420 to 517 s each on 16 vCPUs (AMD EPYC, Intel Xeon).", "r²SCAN+rVV10 single points on a crystal at several volumes in VASP, 2 runs (1 to 8 atoms): 94 to 455 s each on 16 vCPUs (AMD EPYC).", "a search with the learned potential PET-MAD, 5 runs (52 atoms): 41 to 219 s each on 16 vCPUs (AMD EPYC, Intel Xeon).", "rev-vdW-DF2 relaxation of a slab in VASP, with the learned potential PET-MAD choosing the steps, 12 runs (52 atoms): 594 to 1,450 s each on 16 vCPUs (AMD EPYC, Intel Xeon).", "rev-vdW-DF2 single point on a slab in VASP, with Bader's charges by critic2, 7 runs (52 atoms): 532 to 840 s each on 16 vCPUs (AMD EPYC, Intel Xeon).", "RPBE, BEEF-vdW and r²SCAN+rVV10 single points on a slab in VASP, 5 runs (52 atoms): 2,032 to 4,401 s each on 16 vCPUs (AMD EPYC, Intel Xeon).", "rev-vdW-DF2 test for spin in VASP, 5 runs (52 atoms): 1,014 to 1,777 s each on 16 vCPUs (AMD EPYC, Intel Xeon).", "rev-vdW-DF2 relaxation of a molecule, and its single points in four functionals, in VASP, 2 runs (2 to 3 atoms): 132 to 209 s each on 16 vCPUs (AMD EPYC)."]}